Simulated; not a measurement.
{"formula": "MgAg4Zn2Ga2", "space_group": "C2/m", "property": "plasma frequency and Fermi velocity", "method": {"name": "r²SCAN", "program": "The DFT code and BoltzTraP2 26.3.1", "known_error": "In our tests on 28 metals, its plasma frequencies missed the measured ones by 13% in the median and were mostly too high, most of all in the magnets Fe and FeSn, at 1.7 and 2.6 times the measured."}, "notes": ["BoltzTraP2 interpolated the bands from 3033 irreducible k-points. The sums over the Fermi surface are at 300 K, without spin–orbit coupling. The plasma frequency is Drude's, unscreened. All electrons are taken to have one mean free path λ, which isn't calculated. Correlations that make electrons heavier are left out."], "caution": "The crystal's structure or ground state is in some doubt; see the notes after the results.", "structure": {"cell": {"a": 11.875, "b": 4.041, "c": 6.506, "beta": 107.79}, "sites": [["Mg", "2a", 0, 0, 0], ["Ag", "4i", 0.2256, 0, 0.3323], ["Ag", "4i", 0.4553, 0, 0.6817], ["Zn", "4i", 0.1087, 0, 0.6417], ["Ga", "4i", 0.3237, 0, -0.0039]], "relaxed_in": "r²SCAN", "starting_structure": "a calculated one from the Alexandria database"}, "values": {"plasma_frequency_eV": 6.44, "rms_fermi_velocity_1e5_m_per_s": 9.98, "resistivity_times_mean_free_path_1e-16_ohm_m2": 12.5, "lowest_plasma_frequency_eV": 5.8, "highest_plasma_frequency_eV": 6.87, "resistivity_times_mean_free_path_along_best_axis_1e-16_ohm_m2": 10.9, "resistivity_times_mean_free_path_along_worst_axis_1e-16_ohm_m2": 15.1}, "ground_state": {"method": "r²SCAN", "program": "dft", "energy_above_hull_meV_per_atom": 52, "magnetic_order": "none"}, "notes_on_the_results": {"notes": ["The plasma frequency is 6.87 eV at 9° from the normal to the bc plane, 6.61 along b and 5.80 at 9° from c, with a root mean square of 6.44. On their own k-mesh, these sums have 0.26 states per eV and atom at the Fermi level.", "The resistivity times λ is 10.9 × 10⁻¹⁶ Ω m² at 11° from the normal to the bc plane, 12.1 along b and 15.1 at 11° from c, with a harmonic mean of 12.5.", "The remaining notes are on the crystal's structure and ground state.", "The crystal's relaxation moved far from the starting structure."]}, "run_times": {"this_property": ["r²SCAN single point with band energies, 9 runs (9 atoms, 288 k-points): from 12 s (bands at 144 k-points) to 22 s (bands at 1,011 k-points) on 16 vCPUs (AMD EPYC), summing to 2.8 min.", "BoltzTraP2, band interpolation and Boltzmann transport, 4 runs (9 atoms, 5 bands): from 11 s (144 irreducible k-points) to 47 s (3,033 irreducible k-points) on 4 vCPUs (Intel Xeon), summing to 83 s.", "Together these used 50 vCPU-minutes."]}}